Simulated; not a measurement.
{"material": "amorphous SiO₂/largely crystalline HfO₂ with an oxide layer of Nd, at 3.6×10¹⁴ cations/cm²", "family": "thinner and thicker dipole layers between amorphous silica and largely crystalline hafnia", "design": {"dopant": "Nd", "codopant": null, "share": 50, "cations": 4}, "added_cations_1e14_per_cm2": {"Nd": 3.63}, "method": "Learned potentials made this structure. NEP89 quenched the two films, and PET-MAD relaxed them, and then, with every mass set to 25 u, melted the middle of the stack at 5000 K, held it at 3200 K for 4.5 ps, cooled it to 1400 K in 9 ps and then to 100 K, and relaxed it. r²SCAN in our DFT code at 500 eV (PAW, Γ point, dipole correction) then relaxed it for up to 12 steps, towards 0.12 eV/Å. Atoms tagged 0 stayed where the potentials put them, and those tagged 2 moved as one body. The undoped stacks' and crystalline oxides' values were calculated beforehand in our DFT code, with the same PAW files. A threshold shift is the vacuum step of a blank, which is the same stack with a layer of HfO₂, less this stack's. The learned potential is poor for open 4f shells, so it melted La in place of Nd, and only the DFT relaxation tells the two apart. There Nd is trivalent, with its 4f electrons held in the core, so their levels are left out of the gap. The blank's layer has as many cations as this one. What HSE06 adds to the blank is taken from a blank with eight. No cell was tested for whether bonds still join the silica to the hafnia.", "check_against_measurements": "At this dose the method failed its check. With La, Al and Y, mean shifts from the blank were 0.165 V off, where predicting no shift gives 0.166, though the three came out in the measured order. From the stack with no layer, which wasn't the check's zero, they were 0.05 V off. The measured values were interpolated or scaled from other doses, and the other elements and quantities are unchecked at this one. No measured shift was compared for Nd.", "limits": "There is no silicon channel, gate metal or fixed charge, and the layer was put at the interface by hand. The potentials have no explicit long-range electrostatics. PET-MAD's energies favour large dipoles more than r²SCAN's do, so it probably exaggerates differences between layers. The slab's free faces can set its gap. The melt's height is fixed by an assumed volume for each oxide, which the added thickness mostly repeats.", "note": "This is one small glass. Its step scatters from glass to glass by 0.6 to 1.2 V, depending on the layer, so only the mean of many is a prediction. A state's shares are as our DFT code divides it among the atoms, and another division would give other shares.", "caution": "Some of these results are doubtful; see the notes after them.", "zero_of_the_shifts": "The blank only adds HfO₂ to HfO₂, which should shift nothing, yet its vacuum step lies 0.21 ± 0.05 V from that of the stack with no layer, for an unknown cause. So the zero of these shifts is unsure by about that much, and those from the blank were mostly more negative than the measured ones.", "threshold_shift_of_all_cells_V": {"mean": -0.3, "standard_error": 0.073, "cells": 127, "mean_from_the_stack_with_no_layer": -0.086}, "r2SCAN": {"vacuum_step_hafnia_less_silica_eV": 0.077, "slab_gap_eV": 3.351, "highest_filled_state_shares": {"O": 0.96, "Si": 0.0, "Hf": 0.04, "Nd": 0.0}, "lowest_empty_state_shares": {"O": 0.57, "Si": 0.24, "Hf": 0.01, "Nd": 0.18}, "threshold_shift_V": -0.74, "largest_force_left_eV_per_angstrom": 0.057, "dopants": {"Nd": {"effective_coordination_number": 5.28, "oxygen_bond_angstrom": 2.416, "share_of_its_oxygens_on_Si": 0.76, "share_of_its_oxygens_on_Hf": 0.47}}, "Si_O_Si_bridges": 38, "oxygens_on_one_Si": 19, "O_O_bonds": 0}, "structure_from_the_learned_potentials": {"cell_angstrom": [10.5, 10.5, 28.0], "elements": "O Si Si O Si Si O O O O O O O O Si Si O Si O O Si O Si O O O O O O O O O Si Si Si Si O Si O O O O O O O O O Si Si Si O O Si O Si Si Si O O Si O Si O O O O O O O O Si O O O O Hf O Hf Hf O O Hf O O Hf O O O O O O O O O Hf O O O O Hf Hf O Hf Hf Hf O O Hf O Hf O O Hf Hf Hf O Hf O Hf Hf O Hf O O O O O O O O O O O O Hf O O Hf O O Hf Hf O O O Nd O Nd O Nd O O Nd O", "tags": "0011110101001001111010101000011110000011100111111000010001011110000010012121122121112112222211121212122112222122222112121111111221211112222112121111111111", "positions_angstrom": [[3.792, 8.636, 7.7], [7.759, 6.128, 5.967], [9.919, 2.369, 9.649], [5.328, 7.145, 12.504], [10.445, 8.76, 8.968], [2.222, 9.533, 11.017], [2.529, 9.743, 5.77], [4.17, 4.849, 9.877], [0.84, 8.974, 7.574], [9.851, 7.267, 9.079], [9.82, 1.981, 8.102], [0.315, 0.647, 6.082], [0.883, 8.991, 10.261], [5.934, 2.507, 5.676], [5.158, 8.145, 8.441], [8.299, 10.409, 10.396], [4.584, 2.624, 15.236], [3.205, 1.092, 9.096], [1.17, 3.686, 13.71], [5.305, 6.587, 8.058], [0.81, 7.95, 14.102], [7.894, 6.068, 7.578], [4.366, 3.354, 10.574], [7.062, 10.428, 5.63], [5.847, 2.76, 10.067], [6.581, 5.103, 5.518], [7.075, 1.338, 7.828], [5.059, 8.904, 5.393], [7.426, 7.683, 5.558], [3.22, 10.239, 9.936], [5.299, 8.248, 10.02], [6.754, 0.293, 10.06], [8.418, 8.37, 12.952], [0.003, 4.905, 6.105], [1.467, 10.311, 6.855], [2.9, 5.617, 5.9], [6.392, 8.9, 7.698], [5.436, 4.038, 5.984], [4.376, 3.399, 12.167], [5.005, 5.089, 14.377], [9.042, 1.392, 10.556], [0.161, 3.307, 5.952], [8.515, 2.015, 5.779], [1.542, 9.368, 14.398], [3.866, 0.995, 17.731], [1.906, 0.156, 12.102], [0.443, 3.284, 10.342], [10.108, 3.245, 14.078], [6.092, 1.448, 9.105], [7.073, 1.446, 6.21], [10.377, 5.223, 7.704], [4.625, 1.343, 8.408], [3.629, 8.592, 6.064], [8.834, 5.009, 9.871], [6.535, 8.962, 6.059], [9.963, 1.967, 6.482], [4.356, 5.309, 8.323], [9.817, 8.675, 13.803], [9.2, 5.596, 5.384], [5.61, 3.879, 15.237], [3.112, 2.388, 10.084], [4.683, 8.265, 11.516], [9.139, 9.733, 9.163], [1.372, 5.433, 5.432], [4.016, 4.548, 5.312], [2.956, 5.472, 7.525], [5.168, 4.098, 7.599], [2.117, 0.875, 7.929], [7.295, 8.588, 14.113], [3.246, 7.139, 5.492], [9.157, 5.873, 8.557], [8.464, 6.855, 12.4], [4.314, 7.48, 22.688], [7.119, 3.644, 14.685], [0.816, 10.295, 22.643], [7.655, 8.453, 17.213], [6.009, 4.248, 16.769], [0.816, 3.675, 21.153], [4.316, 8.926, 21.166], [9.137, 7.244, 17.072], [6.068, 5.09, 20.671], [2.517, 4.937, 18.551], [5.846, 9.323, 16.367], [4.019, 6.075, 17.642], [4.315, 3.674, 21.155], [3.05, 8.174, 11.404], [1.406, 1.418, 15.653], [6.068, 10.34, 20.681], [0.815, 5.04, 22.628], [7.813, 10.294, 22.642], [7.818, 5.041, 22.628], [2.566, 5.089, 20.672], [6.334, 7.122, 17.856], [8.354, 9.508, 11.744], [5.138, 0.911, 16.307], [7.813, 2.236, 22.684], [4.4, 0.11, 14.627], [7.813, 7.481, 22.686], [8.077, 9.416, 18.832], [6.065, 6.336, 22.258], [4.347, 7.968, 17.231], [4.314, 2.234, 22.686], [0.816, 8.928, 21.168], [5.277, 8.827, 14.188], [7.942, 3.201, 16.854], [2.566, 2.56, 20.87], [9.566, 7.814, 20.876], [7.816, 8.928, 21.166], [9.564, 10.34, 20.686], [5.881, 5.181, 18.564], [6.065, 7.813, 20.875], [2.565, 10.341, 20.683], [9.565, 6.335, 22.258], [9.564, 1.093, 22.267], [2.565, 6.336, 22.258], [4.219, 8.961, 19.012], [0.534, 7.822, 17.388], [0.816, 2.237, 22.682], [9.722, 0.218, 18.626], [6.065, 1.089, 22.264], [1.088, 1.071, 18.353], [0.115, 0.14, 14.97], [0.645, 9.181, 19.001], [1.3, 6.467, 18.436], [0.991, 3.668, 18.96], [2.138, 4.158, 16.655], [0.95, 7.101, 15.494], [9.564, 2.561, 20.872], [4.32, 10.292, 22.64], [9.852, 1.629, 13.885], [4.316, 5.04, 22.628], [4.327, 3.99, 19.07], [9.747, 9.884, 16.661], [9.797, 3.504, 15.728], [2.626, 10.237, 18.59], [9.566, 5.089, 20.67], [6.064, 2.561, 20.871], [7.814, 3.676, 21.153], [2.566, 7.815, 20.876], [7.57, 4.034, 18.69], [0.772, 2.718, 17.18], [2.565, 1.091, 22.265], [9.346, 2.045, 17.805], [0.816, 7.481, 22.687], [9.195, 4.164, 13.067], [10.491, 5.32, 11.58], [1.22, 6.834, 13.026], [3.013, 1.638, 13.402], [4.977, 9.62, 12.342], [6.791, 5.155, 12.744], [6.962, 1.546, 16.672], [4.099, 7.589, 15.195], [2.673, 5.484, 14.786], [2.45, 8.841, 17.128]]}, "structure_after_r2SCAN": {"cell_angstrom": [10.5, 10.5, 28.0], "elements": "O Si Si O Si Si O O O O O O O O Si Si O Si O O Si O Si O O O O O O O O O Si Si Si Si O Si O O O O O O O O O Si Si Si O O Si O Si Si Si O O Si O Si O O O O O O O O Si O O O O Hf O Hf Hf O O Hf O O Hf O O O O O O O O O Hf O O O O Hf Hf O Hf Hf Hf O O Hf O Hf O O Hf Hf Hf O Hf O Hf Hf O Hf O O O O O O O O O O O O Hf O O Hf O O Hf Hf O O O Nd O Nd O Nd O O Nd O", "tags": "0011110101001001111010101000011110000011100111111000010001011110000010012121122121112112222211121212122112222122222112121111111221211112222112121111111111", "positions_angstrom": [[3.792, 8.636, 7.7], [7.759, 6.128, 5.967], [9.907, 2.335, 9.66], [5.243, 7.209, 12.462], [10.432, 8.768, 8.965], [2.173, 9.658, 11.027], [2.529, 9.743, 5.77], [4.206, 4.88, 9.88], [0.84, 8.974, 7.574], [9.901, 7.248, 9.102], [9.82, 1.981, 8.102], [0.315, 0.647, 6.082], [0.832, 9.138, 10.248], [5.934, 2.507, 5.676], [5.158, 8.145, 8.441], [8.256, 10.364, 10.346], [4.388, 2.754, 15.13], [3.199, 1.124, 9.083], [0.95, 3.811, 13.49], [5.305, 6.587, 8.058], [0.683, 7.991, 13.964], [7.894, 6.068, 7.578], [4.337, 3.366, 10.544], [7.062, 10.428, 5.63], [5.822, 2.764, 10.067], [6.581, 5.103, 5.518], [7.075, 1.338, 7.828], [5.059, 8.904, 5.393], [7.426, 7.683, 5.558], [3.215, 10.295, 9.947], [5.252, 8.262, 10.005], [6.723, 0.29, 10.036], [8.268, 8.359, 12.916], [0.003, 4.905, 6.105], [1.467, 10.311, 6.855], [2.9, 5.617, 5.9], [6.392, 8.9, 7.698], [5.436, 4.038, 5.984], [4.29, 3.419, 12.13], [4.805, 5.197, 14.23], [9.044, 1.32, 10.529], [0.161, 3.307, 5.952], [8.515, 2.015, 5.779], [1.416, 9.409, 14.2], [3.667, 1.171, 17.559], [1.843, 0.336, 12.044], [0.36, 3.326, 10.346], [9.915, 3.294, 13.896], [6.081, 1.455, 9.103], [7.073, 1.446, 6.21], [10.377, 5.223, 7.704], [4.625, 1.343, 8.408], [3.629, 8.592, 6.064], [8.76, 5.034, 9.85], [6.535, 8.962, 6.059], [9.963, 1.967, 6.482], [4.356, 5.309, 8.323], [9.684, 8.676, 13.706], [9.2, 5.596, 5.384], [5.413, 4.0, 15.096], [3.076, 2.471, 9.985], [4.619, 8.335, 11.484], [9.076, 9.684, 9.098], [1.372, 5.433, 5.432], [4.016, 4.548, 5.312], [2.956, 5.472, 7.525], [5.168, 4.098, 7.599], [2.117, 0.875, 7.929], [7.182, 8.659, 14.1], [3.246, 7.139, 5.492], [9.157, 5.873, 8.557], [8.294, 6.835, 12.395], [4.163, 7.667, 22.47], [6.908, 3.74, 14.514], [0.666, 10.482, 22.425], [7.526, 8.594, 16.956], [5.858, 4.399, 16.596], [0.665, 3.862, 20.935], [4.166, 9.113, 20.948], [8.994, 7.371, 16.882], [5.917, 5.277, 20.454], [2.378, 5.064, 18.338], [5.661, 9.48, 16.196], [3.861, 6.217, 17.435], [4.164, 3.861, 20.938], [2.979, 8.289, 11.427], [1.286, 1.548, 15.386], [5.917, 10.526, 20.464], [0.664, 5.227, 22.41], [7.663, 10.481, 22.425], [7.667, 5.228, 22.41], [2.415, 5.275, 20.454], [6.19, 7.277, 17.62], [8.258, 9.446, 11.673], [4.964, 1.037, 16.173], [7.662, 2.423, 22.466], [4.224, 0.257, 14.474], [7.662, 7.668, 22.469], [7.922, 9.559, 18.584], [5.914, 6.523, 22.04], [4.186, 8.107, 17.063], [4.163, 2.421, 22.468], [0.665, 9.115, 20.951], [5.14, 8.967, 14.104], [7.777, 3.336, 16.679], [2.416, 2.747, 20.653], [9.415, 8.0, 20.659], [7.665, 9.114, 20.949], [9.414, 10.527, 20.469], [5.741, 5.354, 18.369], [5.914, 8.0, 20.658], [2.414, 10.528, 20.466], [9.414, 6.522, 22.04], [9.413, 1.28, 22.05], [2.414, 6.523, 22.04], [4.06, 9.123, 18.804], [0.388, 7.938, 17.234], [0.665, 2.423, 22.465], [9.546, 0.367, 18.41], [5.914, 1.276, 22.047], [0.916, 1.197, 18.077], [0.008, 0.212, 14.761], [0.484, 9.339, 18.795], [1.168, 6.606, 18.28], [0.847, 3.797, 18.725], [1.981, 4.306, 16.422], [0.833, 7.166, 15.364], [9.414, 2.748, 20.655], [4.169, 10.479, 22.422], [9.677, 1.683, 13.703], [4.166, 5.227, 22.411], [4.185, 4.158, 18.861], [9.602, 10.02, 16.436], [9.625, 3.613, 15.52], [2.45, 10.38, 18.386], [9.415, 5.275, 20.453], [5.913, 2.748, 20.654], [7.663, 3.862, 20.936], [2.415, 8.001, 20.658], [7.427, 4.208, 18.498], [0.617, 2.859, 16.961], [2.414, 1.278, 22.048], [9.186, 2.197, 17.608], [0.665, 7.668, 22.469], [8.94, 4.164, 12.908], [10.305, 5.331, 11.594], [1.096, 6.856, 12.903], [2.849, 1.844, 13.395], [4.985, 9.708, 12.236], [6.625, 5.186, 12.654], [6.776, 1.693, 16.526], [3.919, 7.716, 15.026], [2.538, 5.654, 14.637], [2.286, 8.976, 16.934]]}, "notes_on_the_results": {"known_limit": "Where our DFT code holds a lanthanide's 4f shell in the core, it uses pslibrary's PAW files with an added f projector. That projector was set by agreement with VASP, so a repeat in VASP isn't wholly independent. "}, "run_times": ["melt and quench of 2 cells with the learned potential PET-MAD, 64 runs (154 atoms): 2,499 to 5,071 s each on 4 vCPUs (AMD EPYC, Intel Xeon).", "r²SCAN relaxation in our DFT code, 127 runs (154 atoms): 107 to 627 s each on 16 vCPUs (AMD EPYC, Intel Xeon).", "HSE06 single point in our DFT code, 4 runs (154 atoms): 523 to 857 s each on 16 vCPUs (AMD EPYC, Intel Xeon)."]}